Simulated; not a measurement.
{"formula": "Hf4Cu2Zn5", "space_group": "P2/m", "property": "orbital make-up of the electronic states", "method": {"name": "r²SCAN, with Löwdin's projections of the states", "program": "our DFT code", "known_error": "In our tests on 61 crystals, our DFT code and VASP agreed within 0.05 eV on a centre and 1 point on a share nine times in ten, but another choice of orbitals often changes a share by 10 to 60% of itself, and typically moves a centre by 0.1 eV, or by 0.3 for an early metal's d and 0.7 for a metal's p."}, "notes": ["Our DFT code projects the states on free atoms' orbitals, made orthogonal by Löwdin's method, and our own script averages over energy, so counts and shares are approximate.", "A shell's centre is the mean energy of the middle 80% of its filled states, over all its element's atoms, and its marks are the means around their 10% and 90% points. Its count includes its share of the bonds, so a formally empty shell has one too.", "In our tests against measurement (in arXiv:1505.05245 and arXiv:2007.11150), r²SCAN put the d states of Zn and Cd 1.6 to 3.2 eV too high.", "Energies are from the Fermi level, and states are counted down to −12 eV, or −17 for Hf 5d and Zn 3d. A shell may have gaps between its marks, so its centre is a mean and needn't be a level. Weight in a distant band can pull a mark far out, and the centre too.", "Densities of states are of both spins, and are converged to about 5%, except beside narrow peaks and in dips. Those at the Fermi level are averaged over about 0.1 eV, so beside a steep edge they take in its tail.", "The rest of the states lies in shells that aren't named, such as most elements' outer s, or in no orbital, as between the atoms. Most metals' empty p shells aren't projected on, so their neighbours' counts and shares take in part of that weight.", "These states are calculated without spin–orbit coupling, which would split Hf 5d."], "values": {"filled_shells": {"Hf 5d": {"electrons_per_atom": 3.5, "centre_eV": -2.08, "lower_mark_eV": -5.5, "upper_mark_eV": -0.2}, "Cu 3d": {"electrons_per_atom": 9.6, "centre_eV": -3.85, "lower_mark_eV": -4.6, "upper_mark_eV": -2.9}, "Zn 3d": {"electrons_per_atom": 9.9, "centre_eV": -7.32, "lower_mark_eV": -7.7, "upper_mark_eV": -7.0}}, "states_at_the_fermi_level_per_eV_per_atom": 0.64, "mean_states_per_eV_per_atom_in_ranges_from_the_fermi_level": {"−1.5 to 0 eV": 0.63, "−0.3 to 0 eV": 0.74, "0 to 0.3 eV": 0.62, "0 to 1.5 eV": 0.52}, "shares_at_the_fermi_level_percent": {"Hf 5d": 69, "Cu 3d": 4, "Zn 3d": 1, "the rest": 25}, "states_at_the_fermi_level_per_eV_per_atom_of_its_element": {"Hf 5d": 1.22, "Cu 3d": 0.16, "Zn 3d": 0.017}}, "structure": {"cell": {"a": 6.687, "b": 3.214, "c": 8.624, "beta": 93.81}, "sites": [["Hf", "2m", 0.2414, 0, 0.5589], ["Hf", "2m", 0.3303, 0, 0.1232], ["Cu", "2n", 0.4342, 0.5, 0.3634], ["Zn", "1b", 0, 0.5, 0], ["Zn", "2n", 0.0568, 0.5, 0.3032], ["Zn", "2n", 0.3086, 0.5, 0.8404]], "relaxed_in": "r²SCAN", "starting_structure": "a calculated one from the Alexandria database"}, "ground_state": {"method": "r²SCAN", "program": "our DFT code", "energy_above_hull_meV_per_atom": 121, "magnetic_order": "none"}, "notes_on_the_results": {"notes": ["Within 1.5 eV of the Fermi level the density of states, per eV and atom and averaged over about 0.1 eV, is highest (0.79) at −0.20 eV. It stays above half of that from −1.88 to +0.97 eV, which reaches beyond those 1.5 eV. Within 1.5 eV of the Fermi level it is lowest (0.29) at +1.15 eV."]}, "run_times": {"this_property": ["Our DFT code, r²SCAN single point with density of states (11 atoms, 264 k-points, 1,600-point k-mesh for the density of states): 2.0 min on 16 vCPUs (Intel Xeon)."]}}